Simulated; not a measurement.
{"formula": "VNiRhPt", "space_group": "I-4m2", "property": "optical response and colour of a metal", "method": {"name": "r²SCAN", "program": "dft", "known_error": "In our tests on 21 metals, its reflectance near 633 nm missed the measured one by 4 percentage points in the median, but by 19 to 28 in copper, TiN and AuAl₂, and in an earlier test by 38 in VN."}, "notes": ["The spectrum is that of independent particles, without local fields or spin–orbit coupling. The free electrons' damping isn't calculated, but taken as 0.1 eV. The transitions between bands are smeared by 0.1 eV, and their lifetimes, which would smooth peaks and dips, are left out.", "A reflectance is a flat surface's at normal incidence, and the colour is that of its mirror reflection in daylight. They and ε are means over polarisations. The film is free-standing and has that mean ε, and the sunlight is AM1.5G. The sphere is far smaller than the wavelength, and a value for a range is a mean over photon energy.", "These are the figures of the magnetic order that is given, and can change much with that order. The plasma energy and colour can be far off if the moments are false.", "The lowest plasmon is taken as the first energy at which ε₁ rises through zero with an ε₂ under 2, or under 5 if that zero is sharp. The strongest peak of energy loss can lie far higher. Over 8 eV ε₁ often grazes zero, so the plasmon can be many eV wide, and another zero could have counted. Its energy hasn't been tested against measurement."], "caution": "The crystal's structure or ground state is in some doubt; see the notes after the results.", "structure": {"cell": {"a": 3.808, "c": 7.228}, "sites": [["V", "2a", 0, 0, 0], ["Ni", "2b", 0, 0, 0.5], ["Rh", "2c", 0, 0.5, 0.25], ["Pt", "2d", 0, 0.5, 0.75]], "relaxed_in": "r²SCAN", "starting_structure": "a calculated one from the Alexandria database"}, "values": {"unscreened_plasma_energy_of_free_electrons_eV": 3.93, "polarisation_of_plasmon_and_onset": "none, as they are those of the mean ε", "lowest_plasmon_eV": 22.67, "interband_onset_eV": null, "reflectance_percent": {"450 nm": 73, "550 nm": 71, "633 nm": 66, "650 nm": 66}, "permittivity_at_633_nm": {"ε1": 6.8, "ε2": 53}, "interband_ε2": {"0.5 eV": 100, "0.75 eV": 61, "1 eV": 50, "1.25 eV": 48, "1.5 eV": 45, "2 eV": 54, "3 eV": 22, "5 eV": 6.4}, "colour_CIELAB": {"L*": 87, "a*": -1, "b*": -2, "C*": 3}, "sunlight_absorbed_by_an_opaque_piece_percent": 32, "daylight_through_a_10_nm_film_percent": 7, "width_of_hyperbolic_range_eV": 0.0, "absorption_of_a_small_sphere_in_water_um2_per_um3": {"400 to 700 nm": 6.3, "700 to 1350 nm": 2.8}, "mean_interband_ε2_from_800_to_2500_nm": 56}, "ground_state": {"method": "r²SCAN", "program": "dft", "energy_above_hull_meV_per_atom": 5, "magnetic_order": "antiferromagnetic"}, "notes_on_the_results": {"notes": ["The mean ε₁ first rises through zero at 0.88 eV, but with an ε₂ of 55 that is too damped to count as a plasmon. The lowest zero that is sharp, or has little loss, is the plasmon at 22.67 eV.", "The mean ε₂ of the transitions between bands is already over 1 at 0.3 eV, the lowest energy that is looked at, so no onset is given. A clear window, in which it stays under 1 just above the plasmon, is looked for only where the plasmon lies under 5 eV.", "At 633 nm, depending on the polarisation, it reflects 67% across c and 65% along c, a contrast of 2 points.", "The absorption of a small sphere of it in water has no strong, clear peak between 0.5 and 5 eV, but rises to 79 μm² per μm³ by 5 eV. The sphere's plasmon needs ε₁ near −3.5 and a small ε₂.", "From 1.14 eV to 1.39 eV, ε₁ is negative for one polarisation and positive for another, and that is the widest of several such stretches. But to count as hyperbolic it has to be larger in size than ε₂ in both, and no such range is 0.05 eV wide. Within that stretch it comes nearest at 1.24 eV, where ε is 14 + 47i across c and −5.1 + 53i along c.", "The remaining notes are on the crystal's structure and ground state.", "DFT often gives a metal weak moments that the real one lacks, so this one's may not be real."]}, "run_times": {"this_property": ["r²SCAN single point with independent-particle optics (8 atoms, 1,944 k-points, 972-point k-mesh for the optics, 142 bands, k·p interpolation between the k-points, spin-polarised): 3.0 min on 16 vCPUs (AMD EPYC)."]}}